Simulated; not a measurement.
{"formula": "Ni2Pd6Cu3", "space_group": "P-1", "property": "orbital make-up of the electronic states", "method": {"name": "r²SCAN, with Löwdin's projections of the states", "program": "our DFT code", "known_error": "In our tests on 61 crystals, our DFT code and VASP agreed within 0.05 eV on a centre and 1 point on a share nine times in ten, but another choice of orbitals often changes a share by 10 to 60% of itself, and typically moves a centre by 0.1 eV, or by 0.3 for an early metal's d and 0.7 for a metal's p."}, "notes": ["Our DFT code projects the states on free atoms' orbitals, made orthogonal by Löwdin's method, and our own script averages over energy, so counts and shares are approximate.", "A shell's centre is the mean energy of the middle 80% of its filled states, over all its element's atoms, and its marks are the means around their 10% and 90% points. Its count includes its share of the bonds, so a formally empty shell has one too.", "Energies are from the Fermi level, and states are counted down to −12 eV. A shell may have gaps between its marks, so its centre is a mean and needn't be a level. Weight in a distant band can pull a mark far out, and the centre too.", "Densities of states are of both spins, and are converged to about 5%, except beside narrow peaks and in dips. Those at the Fermi level are averaged over about 0.1 eV, so beside a steep edge they take in its tail.", "The rest of the states lies in shells that aren't named, such as most elements' outer s, or in no orbital, as between the atoms. Most metals' empty p shells aren't projected on, so their neighbours' counts and shares take in part of that weight.", "The remaining notes are on the crystal's structure and ground state.", "r²SCAN can give a metal moments that are too large, or that the real one lacks, and can choose the wrong order."], "structure": {"cell": {"a": 4.616, "b": 5.972, "c": 6.018, "alpha": 107.58, "beta": 105.37, "gamma": 98.66}, "sites": [["Ni", "2i", 0.4546, 0.0912, 0.8189], ["Pd", "2i", 0.1064, 0.8321, 0.3654], ["Pd", "2i", 0.1889, 0.6533, 0.7326], ["Pd", "2i", 0.2787, 0.4541, 0.0965], ["Cu", "1a", 0, 0, 0], ["Cu", "2i", 0.3618, 0.2761, 0.454]], "relaxed_in": "r²SCAN", "starting_structure": "a calculated one from the Alexandria database"}, "values": {"filled_shells": {"Ni 3d": {"electrons_per_atom": 8.7, "centre_eV": -2.22, "lower_mark_eV": -4.2, "upper_mark_eV": -0.7}, "Pd 4d": {"electrons_per_atom": 9.4, "centre_eV": -2.84, "lower_mark_eV": -4.9, "upper_mark_eV": -0.8}, "Cu 3d": {"electrons_per_atom": 9.8, "centre_eV": -2.31, "lower_mark_eV": -4.0, "upper_mark_eV": -1.0}}, "states_at_the_fermi_level_per_eV_per_atom": 0.58, "mean_states_per_eV_per_atom_in_ranges_from_the_fermi_level": {"−1.5 to 0 eV": 1.67, "−0.3 to 0 eV": 0.62, "0 to 0.3 eV": 0.64, "0 to 1.5 eV": 0.42}, "shares_at_the_fermi_level_percent": {"Pd 4d": 41, "Ni 3d": 32, "Cu 3d": 8, "the rest": 18}, "states_at_the_fermi_level_per_eV_per_atom_of_its_element": {"Ni 3d": 1.04, "Pd 4d": 0.44, "Cu 3d": 0.17}}, "ground_state": {"method": "r²SCAN", "program": "our DFT code", "energy_above_hull_meV_per_atom": 43, "magnetic_order": "ferromagnetic"}, "notes_on_the_results": {"notes": ["Within 1.5 eV of the Fermi level the density of states, per eV and atom and averaged over about 0.1 eV, is highest (2.25) at the lower end of that range. Within 1.5 eV of the Fermi level it is lowest (0.27) at +1.20 eV."]}, "run_times": {"this_property": ["Our DFT code, r²SCAN single point with density of states (11 atoms, 392 k-points, 2,160-point k-mesh for the density of states, spin-polarised): 5.1 min on 16 vCPUs (AMD EPYC)."]}}